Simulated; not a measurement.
{"formula": "BN", "space_group": "P6_3/mmc", "property": "core-level binding energy in X-ray photoemission", "of": {"line": "N 1s"}, "method": {"name": "HSE06 without the valence electrons' spin–orbit coupling, with a core electron taken out of one atom in a supercell of 96 atoms, and the valence electrons relaxed (ΔSCF)", "program": "dft", "known_error": "In our tests without moments, this calculation in HSE06 missed 25 measured lines of B to Ti by 0.45 eV on average, mostly on the low side."}, "notes": ["The hole leaves the supercell charged. The DFT code adds 0.45 eV for its periodic images, with the electrons' permittivity of 2.7 to 4.5 that it gives in r²SCAN.", "Counted from the valence band's top, an energy tells as much of that top as of the atom's charge, and a spectrum that is counted from the Fermi level would lie higher.", "The energies are the calculation's own, with no measured line to set their scale. In the supercell, the DFT code's search for a lower state of the electrons was off. Satellites, vibrations and surfaces are left out.", "The remaining notes are on the crystal's structure and ground state.", "The gap in r²SCAN+rVV10 is typically 20 to 30% too narrow, by our tests."], "values": {"binding_energy_from_the_valence_band_top_eV": 395.35, "counted_from": "the valence band's top"}, "structure": {"cell": {"a": 2.501, "c": 6.526}, "sites": [["B", "2c", "1/3", "2/3", 0.25], ["N", "2d", "1/3", "2/3", 0.75]], "relaxed_in": "r²SCAN+rVV10", "starting_structure": "a measured one from the Crystallography Open Database"}, "measured": ["The measured binding energy of the core level of its N atoms is 396.1 eV, for the 1s line, counted from the valence band's top, by x-ray photoemission (quoted by Zhu and Chan, arXiv:2007.03148, 2020)."], "ground_state": {"method": "r²SCAN+rVV10", "program": "dft", "energy_above_hull_meV_per_atom": 0, "magnetic_order": "none"}, "notes_on_the_results": {"notes": ["The same calculation in plain r²SCAN gives 396.33 eV. Part of that difference is the core's own, and alike in all of the element's crystals.", "The energies include +0.06 eV, by which a finer search of the k-points moves their zero in the ground state's own functional."]}, "run_times": {"this_property": ["HSE06 single point (4 atoms, 192 k-points): 5 s on 16 vCPUs (AMD EPYC).", "r²SCAN DFPT permittivity and Born charges with their ground state (4 atoms, 324 k-points, 324-point k-mesh for the density and further k-points of its own for the field's response): 5 s on 4 vCPUs (AMD EPYC).", "pydefect, image-charge correction: 2 s on 4 vCPUs (AMD EPYC).", "HSE06 ΔSCF core-level binding energy from a ground state and a spin-polarised core-hole run (96 atoms, 2×2×2 k-mesh): 9.7 min on 16 vCPUs (AMD EPYC).", "r²SCAN+rVV10 single point (4 atoms, 192 k-points): 3 s on 4 vCPUs (AMD EPYC).", "r²SCAN single point (4 atoms, 192 k-points): 4 s on 4 vCPUs (AMD EPYC).", "r²SCAN ΔSCF core-level binding energy from a ground state and a spin-polarised core-hole run (96 atoms, 2×2×2 k-mesh): 37 s on 16 vCPUs (AMD EPYC).", "Together these used 2.8 vCPU-hours."]}}